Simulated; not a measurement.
{"formula": "Ag2BiO3", "space_group": "Pnn2", "property": "point defect", "of": {"defect": "interstitial H"}, "method": {"name": "HSE06 supercell at one k-point, with the atoms held where r²SCAN left them after a search in PBEsol, and corrected for its size", "program": "VASP 6.6.1, with our DFT code for the band gap and the permittivities, and pydefect 0.10.1 for the correction", "known_error": "Hydrogen's levels were 0.09 eV from measured ones on average in eight semiconductors."}, "notes": ["Charges from +1 to −1 were calculated, in a supercell of 96 atoms whose images lie 12.1 Å apart. There, at one mean-value k-point, away from Γ, VASP relaxed 13 defect structures with PBEsol, and then, with r²SCAN, the best at each charge that the defect held. A relaxation stops, often at its first step in the second functional, once it is predicted to gain under 4 meV more in the first or 8 meV in the second, and that gain is counted. One that runs out of steps may have up to 50 meV left. The size correction (after Kumagai and Oba) uses a static permittivity of 20 to 23 by axis.", "Only its likeliest places were calculated, so a lower one may have been missed. Only the nearest neighbours are listed, so longer bonds may be left out.", "The remaining notes are on the crystal's structure and ground state.", "r²SCAN puts Cu's and Ag's filled d levels too high, so such a compound's gap is typically 0.8 to 1.5 eV too narrow, and can close."], "caution": "Some of these results are doubtful; see the notes after them.", "structure": {"cell": {"a": 6.041, "b": 6.302, "c": 9.595}, "sites": [["Ag", "4c", 0.0278, 0.2532, 0], ["Ag", "4c", 0.2467, 0.0011, 0.2569], ["Bi", "2a", 0, 0, 0.6459], ["Bi", "2b", 0, 0.5, 0.3554], ["O", "4c", 0.1085, 0.7139, 0.5075], ["O", "4c", 0.1738, 0.6844, 0.1968], ["O", "4c", 0.1969, 0.8214, 0.8186]], "relaxed_in": "r²SCAN", "starting_structure": "a measured one from the Crystallography Open Database"}, "values": {"host_band_gap_eV": 1.58, "stable_charges": null, "transition_levels": [{"charges": "+1/-1", "above_valence_band_eV": null, "below_conduction_band_eV": null}]}, "ground_state": {"method": "r²SCAN", "program": "our DFT code", "energy_above_hull_meV_per_atom": 0, "magnetic_order": "none"}, "notes_on_the_results": {"notes": ["VASP then ran HSE06 on two of the defect's structures and on the perfect cell, with the atoms held. Those are the states that were stable in r²SCAN or might become so, and the hybrid hasn't tested any other charge. The valence-band top is the perfect cell's highest level, moved by r²SCAN's step from its k-point to the true top, and the gap of 1.6 eV is HSE06's by our DFT code. These values leave out spin–orbit coupling, which narrows the ground state's gap by 0.04 eV.", "As the Fermi level rises through the gap, the defect's charge seems to go from +1 to −1. (+1/−1) isn't settled: at a charge of 0, not every starting structure settled in the search for a distortion that traps its electron. Whatever that state's energy, the charges +1 and −1 cross 0.87 eV above the valence-band top and 0.71 eV below the conduction-band bottom, so the donor level is at least that deep. The charge of −1 may not be stable at all, since the state at a charge of 0 may lie lower.", "Counting from the valence-band top, the study from r²SCAN's energies, in the same gap, has (+1/−1) unsettled at 0.95 eV. Not all of that study's levels are settled.", "At a charge of +1, it has 1 O at 0.99 Å. At a charge of −1, it has 1 O at 0.99 Å.", "Not every starting structure settled in the search for a distortion that traps an electron at a charge of +1, so a lower state at a charge of 0 may have been missed."]}, "run_times": {"this_property": ["Our DFT code, r²SCAN single point (24 atoms, 24 k-points): 17 s on 4 vCPUs (AMD EPYC).", "Our DFT code, HSE06 single point with band energies (24 atoms, 54 k-points, bands at 4 k-points): 5.7 min on 16 vCPUs (AMD EPYC).", "Our DFT code, r²SCAN single point with band energies (24 atoms, 75 k-points, bands at 4 k-points): 41 s on 4 vCPUs (AMD EPYC).", "Our DFT code, r²SCAN DFPT Γ-point phonons, permittivity and Born charges with their ground state (24 atoms, 72 k-points, further k-points of its own for the field's response): 3.7 min on 16 vCPUs (AMD EPYC).", "pydefect, finite-size charge corrections, 18 runs: 2 to 4 s each on 4 vCPUs (AMD EPYC), summing to 54 s.", "Its runs, timed or not, include those on the perfect crystal, and the semilocal search for the defect's structures."]}}